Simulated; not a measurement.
{"kind": "the pinning of a ferroelectric domain wall by a point defect", "material": "ZnO", "phase": "wurtzite (P6₃mc), whose non-polar parent has flat hexagonal layers. That phase is assumed, and needn't be the stable one, nor switch in practice", "condition": "on its own relaxed lattice", "wall": "180° wall on (21-30), an IDB* with a kink every 2½ cells, whose step moves those kinks", "defect": "Mn in place of Zn, neutral", "site": "at (0.333, 0.667, 0) of the non-polar parent's cell", "method": "Plane-wave PAW DFT at 0 K, with no applied field and no zero-point energy, in our DFT code, whose builds are named with the runs below. The main method is r²SCAN+rVV10, on whose forces the structures were relaxed. The periodic cell has 216 sites and two walls, and is 29 Å long. Its vectors are held at the clean cell's, midway through a step. The defect repeats every 8.5 Å along the wall, one to 89 Å², and every energy is for that area. One wall was put at 8 places, 1.1 Å apart. At each, the defect began on its own site, wherever the switching had carried that, and its diffusion wasn't searched. Deep in a domain the defect lies 8.8 Å or more from either wall. Each time DFT relaxed it, the learned potential PET-MAD then relaxed 11 shaken copies, and DFT tried the lowest other forms that it found, and those from the wall's other places, if any. A wall's stated distance leaves out any slide or lean of under a fifth of a step. At its lowest place, the host's moves and any empty site count from a clean cell whose wall lies only about there, which can shift them by 0.1 Å or more. A climbing elastic band joins each place to the next. It began on the clean wall's path, and on another too where PET-MAD found a lower one from other orders of the moving rows. The values in r²SCAN, PBEsol, LDA and HSE06 are single points on the main method's structures, stretched to each one's own lattice, which tend to agree better than separate relaxations would. Our DFT code's energies are on a shifted 2×2×1 k-mesh, at a cutoff of 540 eV (510 in HSE06). Its search for lower electronic states was on for each of those points, and the defect's were spin-polarised.", "numerical_checks": "For 55 cases in AlN, GaN and ZnO, a cell of 1.5 or 2 times the area, with longer columns, changed 54 bindings by 0.012 eV on average (7% of their mean size, and 0.15 eV at most, though some under 0.04 eV rose by half or more), and one by 0.22 eV, or 46% (GaN's N vacancy with a charge of +3, which took another form in the wider cell). But the barrier through the defect, less the clean wall's, fell in 46 of the 47 that have one, on average by about 100% of its mean size, and in nine enough to change its sign. For three defects in PbTiO₃, at 2.25 times the area, those two changes were 27% and 87%. For six at HfO₂'s Pbca wall, at twice the area, they were 7% and 104%, and for a charged vacancy the second changed sign. At another of HfO₂'s (010) walls three bindings fell by 8 to 38%, most for a charged vacancy that had held the wall partway through a step. So barriers, and such bindings, hold only for the cell that is named. Other walls of fluorites, and the niobates, hadn't been compared so. In 16 cases VASP's bindings on the same structures differed by 4% on average. Three times as many shaken copies changed none of 15 defects in AlN, HfO₂ and PbTiO₃ by over 1 meV, but shakes can miss a lower form altogether. Only fluorites can have had such starts, and the method says if they did. ", "series": ["The 180° wall on (21-30), an IDB* with a kink every 2½ cells, whose step moves those kinks, in ZnO, on its own relaxed lattice, with a defect at (0.333, 0.667, 0) of the non-polar parent's cell, in a supercell of 216 sites, changing the defect"], "lab_check": "No measured barrier or binding energy was found, nor any directly measured wall energy, so those are unchecked. The main method met five of six marks on walls' structure and gap, which were set beforehand. At GaN's (10-10) wall one domain's Ga layers lie 7.5 pm along c from the other's N layers, against a measured 8 ± 1 (7% less), and the wall expands by 4.7 pm, against 0 ± 4, which is the miss (1.7% of the planes' spacing; Labat et al., doi:10.1021/acsnano.5b03857). That plane is lower than (11-20), as is seen. The gap there is unchanged within 0.4%, where luminescence suggests a fall of 0.55% (arXiv:1607.04036). That met its mark only barely, so small changes of a gap shouldn't be trusted. In GaN with 31% Sc, the steps between facing columns are 2% larger for the metals, and 15% smaller for N, than those imaged in a film that its authors modelled at that share (arXiv:2312.08645).", "frame": "The wall lies in the xy plane, with the domain A above it and B below, and a step moves it upwards, so that B grows. From the non-polar parent, A's cations are shifted against its anions towards +x, and B's towards −x, and at a 90° wall both towards +z as well. A row is a line of atoms along x.", "meanings": "The binding energy is how far the lowest of the wall's places lies below the defect deep in the domain that it prefers. It's about zero or negative for a defect that repels the wall. The highest climb is the largest rise from any place to a later one as the wall passes, where steps beyond those calculated are taken to have the clean barrier.", "binding_energy_eV": {"r²SCAN+rVV10": 0.018, "r²SCAN": 0.014, "PBEsol": 0.014, "LDA": 0.019, "HSE06": 0.007}, "energy_deep_in_B_less_that_deep_in_A_eV": {"r²SCAN+rVV10": 0.0, "r²SCAN": 0.0, "PBEsol": 0.0, "LDA": 0.0, "HSE06": -0.001}, "clean_wall's_barrier_eV": {"r²SCAN+rVV10": 0.491, "r²SCAN": 0.486, "PBEsol": 0.482, "LDA": 0.524, "HSE06": 0.486}, "barrier_of_the_step_through_the_defect_upwards_and_downwards_eV": {"r²SCAN+rVV10": [0.462, 0.463], "r²SCAN": [0.46, 0.461], "PBEsol": [0.452, 0.452], "LDA": [0.49, 0.49], "HSE06": [0.466, 0.466]}, "highest_climb_to_pass_the_defect_upwards_and_downwards_eV": {"r²SCAN+rVV10": [0.531, 0.514], "r²SCAN": [0.523, 0.51], "PBEsol": [0.514, 0.499], "LDA": [0.562, 0.546], "HSE06": [0.519, 0.513]}, "agreement": "Every method puts the defect's binding energy to the wall within 0.02 of zero. The methods agree on the sign of the barrier of the step through the defect, as the mean of its two directions, less the clean wall's, and span 43% of the largest value. The methods agree on the sign of the highest climb to pass the defect, in the harder direction, less the clean wall's barrier, and span 18% of the largest value.", "as_the_wall_passes": {"states": ["defect deep in A", "wall 3.5 Å below the defect", "top of band 1", "wall 2.5 Å below the defect", "top of band 2", "wall 1.4 Å below the defect", "top of band 3", "wall 0.3 Å below the defect", "top of band 4", "wall 0.7 Å above the defect", "top of band 5", "wall 1.8 Å above the defect", "top of band 6", "wall 2.8 Å above the defect", "top of band 7", "wall 3.9 Å above the defect", "defect deep in B"], "energies_eV": {"r²SCAN+rVV10": [0.0, -0.004, 0.492, 0.008, 0.489, -0.018, 0.473, -0.012, 0.45, -0.012, 0.504, 0.015, 0.513, 0.011, 0.498, -0.001, 0.0], "r²SCAN": [0.0, -0.004, 0.486, 0.008, 0.487, -0.014, 0.473, -0.007, 0.453, -0.008, 0.5, 0.016, 0.509, 0.011, 0.494, -0.001, 0.0], "PBEsol": [0.0, -0.003, 0.483, 0.007, 0.47, -0.014, 0.468, -0.01, 0.442, -0.01, 0.492, 0.013, 0.499, 0.01, 0.488, 0.001, 0.0], "LDA": [0.0, -0.003, 0.527, 0.008, 0.507, -0.019, 0.505, -0.015, 0.474, -0.015, 0.535, 0.013, 0.542, 0.01, 0.531, 0.001, 0.0], "HSE06": [0.0, -0.004, 0.485, 0.009, 0.494, -0.008, 0.478, 0.001, 0.466, 0.0, 0.503, 0.018, 0.511, 0.011, 0.493, -0.002, -0.001]}}, "in_r²SCAN+rVV10": {"clean_wall_energy_mJ_per_m2": 209, "single_domain": {"lattice_Å": {"a": 3.226, "c": 5.195}, "change_of_polarisation_as_the_wall_passes_by_Berry_phases_µC_per_cm2": 170.3}, "deep_in_A": {"Mn in place of Zn": {"distances_to_the_nearest_counter_ions_Å": [2.03, 2.03, 2.03, 2.03, 3.21], "Bader_charge": 1.43, "moment_µB": 4.46}, "furthest_move_of_a_host_atom": "O, by 0.06 Å"}, "deep_in_B": {"Mn in place of Zn": {"distances_to_the_nearest_counter_ions_Å": [2.03, 2.03, 2.03, 2.03, 3.21], "Bader_charge": 1.43, "moment_µB": 4.46}, "furthest_move_of_a_host_atom": "O, by 0.06 Å"}, "at_the_lowest_of_the_wall's_places": {"Mn in place of Zn": {"distances_to_the_nearest_counter_ions_Å": [2.01, 2.01, 2.02, 2.1, 3.11], "Bader_charge": 1.43, "moment_µB": 4.46}, "furthest_move_of_a_host_atom": "O, by 0.08 Å"}}, "from_the_last_filled_level_to_the_first_empty_one_on_the_k-mesh_deep_in_A_deep_in_B_and_at_the_lowest_place_eV": {"r²SCAN+rVV10": [1.16, 1.16, 1.1], "HSE06": [2.66, 2.66, 2.59], "with_the_walls_and_no_defect": {"r²SCAN+rVV10": 2.1, "HSE06": 3.34}}, "structure_in_r²SCAN+rVV10": {"about": "The atoms within 3.9 Å of the defect at the lowest of the wall's places, in Å from it.", "atoms": ["Mn 0.000 0.000 0.000", "O -0.572 -1.261 1.455", "O -0.569 1.900 0.341", "O 0.025 -0.611 -1.923", "O 2.095 0.000 -0.017", "Zn 2.048 -0.616 -1.880", "O -3.111 0.007 0.001", "Zn -2.540 -1.226 1.405", "Zn -2.540 1.845 0.324", "Zn 0.083 2.450 2.108", "Zn 0.075 -3.061 1.045", "Zn 0.081 -0.615 3.183", "Zn 2.678 -1.219 1.387", "Zn 2.675 1.828 0.314", "Zn 0.038 3.083 -1.076", "Zn -0.567 -2.415 -2.252", "Zn -0.599 0.628 -3.284", "Zn -3.159 -0.609 -1.867", "O -0.526 -3.640 -0.718", "O -0.546 1.219 3.503", "O 2.054 2.439 2.085", "O 2.053 -0.613 3.151", "O 2.048 -3.046 1.038", "O 0.001 2.446 -2.933", "O 2.067 3.048 -1.080"]}, "run_times": ["r²SCAN+rVV10 relaxation of the unit cell in our DFT code, with starts or steps proposed by the learned potential PET-MAD, and its Berry phases (4 atoms): 22 s on 8 vCPUs (AMD EPYC).", "r²SCAN+rVV10 relaxations and elastic bands of a clean wall in our DFT code, with starts or steps proposed by the learned potential PET-MAD (108 atoms): 1,025 s on 8 vCPUs (AMD EPYC).", "r²SCAN+rVV10 single points in our DFT code, with a search for lower electronic states (108 atoms): 145 s on 8 vCPUs (AMD EPYC).", "r²SCAN+rVV10 relaxations and elastic bands of the clean wall in the defect's cell, in our DFT code, with starts or steps proposed by the learned potential PET-MAD (216 atoms): 3,218 s on 32 vCPUs (AMD EPYC).", "r²SCAN+rVV10 relaxations of the defect with the wall at one place, in our DFT code, with starts or steps proposed by the learned potential PET-MAD, 10 runs (216 atoms): 133 to 395 s each on 32 vCPUs (AMD EPYC, Intel Xeon).", "r²SCAN+rVV10 relaxations in our DFT code, where the defect's forms at the wall's places differed, from each other's: 6 s on 32 vCPUs (Intel Xeon).", "r²SCAN+rVV10 elastic bands of one step of the wall, in our DFT code, with starts or steps proposed by the learned potential PET-MAD, 7 runs (216 atoms): 1,605 to 3,840 s each on 32 vCPUs (Intel Xeon).", "r²SCAN+rVV10 single points in our DFT code, with a search for lower electronic states, 2 runs (216 atoms): 455 to 6,713 s each on 32 vCPUs (AMD EPYC, AMD EPYC 9755).", "r²SCAN relaxation of the unit cell in our DFT code, with starts or steps proposed by the learned potential PET-MAD, and its Berry phases (4 atoms): 23 s on 8 vCPUs (AMD EPYC).", "r²SCAN single points in our DFT code, with a search for lower electronic states, 2 runs (216 atoms): 429 to 10,425 s each on 32 vCPUs (AMD EPYC 9755).", "PBEsol relaxation of the unit cell in our DFT code, with starts or steps proposed by the learned potential PET-MAD, and its Berry phases (4 atoms): 19 s on 8 vCPUs (AMD EPYC).", "PBEsol single points in our DFT code, with a search for lower electronic states, 2 runs (216 atoms): 358 to 2,812 s each on 32 vCPUs (AMD EPYC 9755, Intel Xeon).", "LDA relaxation of the unit cell in our DFT code, with starts or steps proposed by the learned potential PET-MAD, and its Berry phases (4 atoms): 22 s on 8 vCPUs (AMD EPYC).", "LDA single points in our DFT code, with a search for lower electronic states, 2 runs (216 atoms): 411 to 3,053 s each on 32 vCPUs (AMD EPYC 9755, Intel Xeon).", "HSE06 relaxation of the unit cell in our DFT code, with starts or steps proposed by the learned potential PET-MAD (4 atoms): 25 s on 8 vCPUs (AMD EPYC).", "HSE06 single points in our DFT code, with a search for lower electronic states (216 atoms): 6,007 s on 60 vCPUs (AMD EPYC).", "HSE06 single points in our DFT code, with a search for lower electronic states (216 atoms): 1,233 s on one H100."]}